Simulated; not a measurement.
{"material": "amorphous SiO₂/largely crystalline HfO₂ with an oxide layer of 75% Mo and 25% Ta", "family": "dipole layers between amorphous silica and largely crystalline hafnia", "design": {"dopant": "Ta", "codopant": "Mo", "share": 75}, "added_cations_1e14_per_cm2": {"Mo": 5.44, "Ta": 1.81}, "method": "Learned potentials made this structure. NEP89 quenched the two films, and PET-MAD relaxed them, and then, with every mass set to 25 u, melted the middle of the stack at 5000 K, held it at 3200 K for 4.5 ps, cooled it to 1400 K in 9 ps and then to 100 K, and relaxed it. r²SCAN at 500 eV (PAW, Γ point, dipole correction) then relaxed it for up to 12 steps, towards 0.12 eV/Å. Atoms tagged 0 stayed where the potentials put them, and those tagged 2 moved as one body. The undoped stacks' and crystalline oxides' values were calculated beforehand in the DFT code, with the same PAW files. A threshold shift is the vacuum step of a blank, which is the same stack with a layer of HfO₂, less this stack's.", "check_against_measurements": "This method missed its check: for six elements, differences between mean shifts were 0.32 V off, where 0.25 was allowed and predicting no change gives 0.44. That supports a large change's direction, and not its size. The other quantities are unchecked. No measured shift was compared for Mo.", "limits": "There is no silicon channel, gate metal or fixed charge, and the layer was put at the interface by hand. The potentials have no explicit long-range electrostatics. PET-MAD's energies favour large dipoles more than r²SCAN's do, so it probably exaggerates differences between layers. The slab's free faces can set its gap. The melt's height is fixed by an assumed volume for each oxide, which the added thickness mostly repeats.", "note": "This is one small glass. Its step scatters from glass to glass by 0.6 to 1.2 V, depending on the layer, so only the mean of many is a prediction. A state's shares are as the DFT code divides it among the atoms, and another division would give other shares.", "zero_of_the_shifts": "The blank only adds HfO₂ to HfO₂, which should shift nothing, yet its vacuum step lies 0.26 ± 0.05 V from that of the stack with no layer, for an unknown cause. So the zero of these shifts is unsure by about that much, and those from the blank were mostly more negative than the measured ones.", "threshold_shift_of_all_cells_V": {"mean": -0.42, "standard_error": 0.08, "cells": 127, "mean_from_the_stack_with_no_layer": -0.156}, "r2SCAN": {"vacuum_step_hafnia_less_silica_eV": -1.143, "slab_gap_eV": 2.653, "highest_filled_state_shares": {"O": 0.94, "Si": 0.0, "Hf": 0.05, "Mo": 0.0, "Ta": 0.0}, "lowest_empty_state_shares": {"O": 0.37, "Si": 0.01, "Hf": 0.02, "Mo": 0.52, "Ta": 0.08}, "threshold_shift_V": 0.347, "largest_force_left_eV_per_angstrom": 0.116, "dopants": {"Mo": {"effective_coordination_number": 3.74, "oxygen_bond_angstrom": 1.767, "share_of_its_oxygens_on_Si": 0.24, "share_of_its_oxygens_on_Hf": 0.24}, "Ta": {"effective_coordination_number": 5.26, "oxygen_bond_angstrom": 1.956, "share_of_its_oxygens_on_Si": 0.25, "share_of_its_oxygens_on_Hf": 0.33}}, "Si_O_Si_bridges": 44, "oxygens_on_one_Si": 8, "O_O_bonds": 0}, "structure_from_the_learned_potentials": {"cell_angstrom": [10.5, 10.5, 30.0], "elements": "O Si O O Si O O O Si O O O Si Si O O Si O O Si Si Si O O O O O O O Si Si O O Si O Si Si O Si O O O O O O O Si O O Si O Si O Si O Si O O O Si O O O Si O O Si Si O O O O O O Hf O O Hf O Hf O Hf O O Hf O O O O O O Hf O O Hf Hf O O Hf O Hf O O O O O O Hf Hf Hf O Hf O Hf Hf O Hf O O O O Hf O O O Hf Hf O O Hf O O O Hf O O Hf O O O Hf O O O O O O O O O O O O Mo Mo O O Mo O Mo Mo O O Ta O O O O Ta Mo O O O O O", "tags": "1110100111100111100000000110110111001101000010001111101001101001000010112221222212112121221121211111221121111122211211221122122112221211122212211111111111111111111111111111111", "positions_angstrom": [[0.204, 10.019, 12.473], [9.491, 9.147, 11.918], [6.002, 6.204, 8.929], [5.727, 4.44, 7.141], [2.773, 7.581, 10.942], [9.86, 3.636, 5.742], [4.069, 10.345, 7.48], [5.904, 10.287, 12.204], [3.377, 1.666, 11.37], [6.799, 3.757, 9.428], [7.573, 5.653, 12.524], [3.89, 1.062, 5.138], [5.192, 7.603, 5.926], [6.236, 1.399, 12.275], [1.109, 4.409, 9.489], [3.342, 5.591, 8.721], [1.741, 5.777, 8.936], [2.062, 2.992, 5.49], [9.553, 6.292, 5.9], [6.739, 4.906, 8.299], [4.602, 10.347, 5.935], [10.162, 10.208, 6.367], [0.714, 2.523, 7.678], [4.682, 3.587, 5.053], [3.867, 2.398, 7.396], [8.923, 8.464, 15.68], [2.634, 0.693, 12.451], [0.279, 1.008, 5.57], [8.686, 1.975, 8.852], [8.466, 8.638, 9.204], [3.622, 2.554, 5.776], [1.586, 6.881, 10.106], [2.148, 8.718, 13.774], [6.633, 9.34, 13.271], [6.201, 0.14, 6.102], [4.479, 6.776, 8.769], [2.597, 7.148, 13.839], [3.434, 1.058, 9.829], [4.22, 1.172, 8.422], [4.818, 2.095, 11.946], [7.399, 4.626, 5.165], [4.439, 8.884, 5.228], [8.222, 4.952, 7.612], [5.248, 6.187, 5.131], [5.846, 1.407, 8.838], [1.017, 6.368, 7.607], [5.783, 4.693, 5.549], [9.318, 7.638, 8.235], [0.322, 3.959, 12.035], [1.081, 3.359, 10.709], [2.275, 9.064, 11.222], [1.806, 9.808, 12.581], [8.194, 9.306, 12.886], [8.778, 4.847, 6.066], [3.802, 7.113, 14.942], [7.301, 9.563, 6.605], [8.658, 9.953, 5.826], [2.569, 3.051, 11.232], [3.02, 6.751, 12.328], [10.303, 7.266, 6.991], [7.274, 1.769, 11.085], [10.142, 0.188, 7.922], [4.367, 7.405, 7.296], [7.174, 2.171, 9.497], [7.586, 9.566, 8.208], [0.325, 8.695, 6.337], [10.347, 1.604, 8.689], [0.586, 2.57, 6.062], [0.47, 1.932, 10.146], [6.732, 8.081, 6.203], [9.236, 9.538, 10.338], [4.126, 7.694, 10.04], [8.838, 9.456, 22.932], [5.338, 6.734, 23.131], [1.839, 8.208, 24.517], [10.448, 8.395, 20.619], [3.58, 1.812, 24.941], [0.085, 0.371, 23.411], [5.332, 4.204, 22.935], [0.085, 5.62, 23.418], [10.486, 3.165, 21.165], [5.34, 8.207, 24.522], [0.26, 9.98, 17.457], [6.311, 9.893, 14.85], [7.086, 0.37, 23.418], [3.628, 8.342, 21.341], [7.084, 1.809, 24.946], [4.961, 3.656, 19.743], [0.088, 9.503, 24.884], [1.836, 6.733, 23.129], [7.367, 4.16, 17.785], [8.895, 1.942, 20.725], [1.835, 1.484, 23.125], [1.743, 6.164, 19.427], [8.832, 2.956, 24.522], [1.903, 7.504, 20.917], [8.324, 8.322, 18.49], [1.873, 2.895, 14.317], [6.96, 10.011, 19.344], [5.32, 6.162, 19.251], [1.833, 2.955, 24.518], [7.092, 9.503, 24.894], [8.896, 0.397, 19.404], [1.048, 7.22, 16.824], [3.588, 7.063, 24.941], [3.61, 1.378, 21.418], [0.147, 2.254, 16.782], [5.426, 2.032, 20.866], [0.338, 10.012, 19.484], [5.328, 7.522, 20.851], [0.085, 1.808, 24.942], [3.586, 5.62, 23.416], [8.837, 6.734, 23.13], [1.76, 2.06, 20.983], [3.51, 5.074, 19.36], [8.835, 1.486, 23.129], [0.218, 4.692, 19.81], [2.156, 8.879, 19.293], [3.59, 9.506, 24.893], [0.09, 7.061, 24.945], [0.138, 0.67, 21.276], [8.79, 7.196, 20.926], [5.344, 9.454, 22.936], [5.336, 1.482, 23.132], [5.854, 7.97, 13.578], [8.839, 8.207, 24.519], [7.085, 5.619, 23.419], [5.251, 0.837, 19.266], [1.884, 0.854, 19.411], [3.585, 0.37, 23.415], [7.076, 4.252, 24.896], [1.842, 9.455, 22.932], [7.032, 0.153, 17.208], [5.332, 2.958, 24.521], [7.212, 8.498, 20.777], [6.415, 7.291, 16.468], [3.641, 10.081, 18.564], [8.827, 4.206, 22.938], [7.09, 7.06, 24.947], [1.833, 4.204, 22.935], [6.826, 4.771, 19.595], [0.078, 4.252, 24.892], [3.581, 4.255, 24.893], [0.107, 6.012, 21.383], [2.82, 0.779, 17.032], [3.576, 5.857, 21.224], [8.161, 2.415, 16.045], [8.843, 5.889, 16.741], [6.786, 1.642, 13.792], [6.987, 6.018, 21.321], [7.256, 3.159, 20.746], [9.816, 2.109, 13.844], [8.813, 5.711, 19.582], [1.1, 0.765, 16.503], [1.349, 5.639, 16.374], [4.276, 9.201, 16.775], [7.625, 7.656, 10.237], [8.495, 6.37, 11.299], [10.261, 4.451, 15.365], [8.227, 7.518, 16.88], [0.334, 3.441, 13.86], [0.318, 4.724, 17.702], [1.035, 0.282, 14.89], [9.102, 3.728, 17.13], [7.046, 0.689, 21.182], [9.83, 7.527, 11.967], [1.605, 5.997, 14.471], [5.375, 2.003, 16.167], [5.177, 8.267, 15.468], [6.785, 1.227, 15.75], [9.398, 3.101, 18.947], [2.112, 3.645, 19.792], [9.117, 5.159, 10.312], [2.881, 5.202, 17.151], [5.222, 8.862, 19.249]]}, "structure_after_r2SCAN": {"cell_angstrom": [10.5, 10.5, 30.0], "elements": "O Si O O Si O O O Si O O O Si Si O O Si O O Si Si Si O O O O O O O Si Si O O Si O Si Si O Si O O O O O O O Si O O Si O Si O Si O Si O O O Si O O O Si O O Si Si O O O O O O Hf O O Hf O Hf O Hf O O Hf O O O O O O Hf O O Hf Hf O O Hf O Hf O O O O O O Hf Hf Hf O Hf O Hf Hf O Hf O O O O Hf O O O Hf Hf O O Hf O O O Hf O O Hf O O O Hf O O O O O O O O O O O O Mo Mo O O Mo O Mo Mo O O Ta O O O O Ta Mo O O O O O", "tags": "1110100111100111100000000110110111001101000010001111101001101001000010112221222212112121221121211111221121111122211211221122122112221211122212211111111111111111111111111111111", "positions_angstrom": [[0.24, 10.067, 12.434], [9.515, 9.219, 11.879], [5.996, 6.193, 8.948], [5.727, 4.44, 7.141], [2.806, 7.718, 10.869], [9.86, 3.636, 5.742], [4.069, 10.345, 7.48], [5.846, 10.44, 12.136], [3.394, 1.773, 11.313], [6.799, 3.756, 9.414], [7.467, 5.667, 12.49], [3.89, 1.062, 5.138], [5.192, 7.603, 5.926], [6.233, 1.533, 12.179], [1.057, 4.472, 9.442], [3.337, 5.606, 8.768], [1.737, 5.835, 8.95], [2.062, 2.992, 5.49], [9.553, 6.292, 5.9], [6.739, 4.906, 8.299], [4.602, 10.347, 5.935], [10.162, 10.208, 6.367], [0.714, 2.523, 7.678], [4.682, 3.587, 5.053], [3.867, 2.398, 7.396], [9.042, 8.809, 15.49], [2.685, 0.815, 12.413], [0.279, 1.008, 5.57], [8.688, 1.983, 8.8], [8.483, 8.653, 9.192], [3.622, 2.554, 5.776], [1.597, 6.974, 10.092], [2.263, 8.823, 13.726], [6.648, 9.512, 13.165], [6.201, 0.14, 6.102], [4.479, 6.776, 8.769], [2.762, 7.275, 13.726], [3.427, 1.091, 9.815], [4.22, 1.172, 8.422], [4.839, 2.262, 11.832], [7.399, 4.626, 5.165], [4.439, 8.884, 5.228], [8.222, 4.952, 7.612], [5.248, 6.187, 5.131], [5.85, 1.405, 8.822], [1.017, 6.368, 7.607], [5.783, 4.693, 5.549], [9.318, 7.638, 8.235], [0.326, 4.07, 11.944], [1.068, 3.417, 10.645], [2.3, 9.182, 11.207], [1.846, 9.937, 12.584], [8.197, 9.543, 12.764], [8.778, 4.847, 6.066], [3.935, 7.223, 14.854], [7.301, 9.563, 6.605], [8.658, 9.953, 5.826], [2.568, 3.142, 11.144], [3.175, 6.889, 12.222], [10.303, 7.266, 6.991], [7.323, 1.808, 11.029], [10.142, 0.188, 7.922], [4.367, 7.405, 7.296], [7.184, 2.177, 9.444], [7.586, 9.566, 8.208], [0.325, 8.695, 6.337], [10.347, 1.604, 8.689], [0.586, 2.57, 6.062], [0.454, 1.971, 10.145], [6.732, 8.081, 6.203], [9.317, 9.544, 10.281], [4.135, 7.811, 9.944], [8.972, 9.859, 22.627], [5.472, 7.136, 22.827], [1.973, 8.61, 24.212], [10.594, 8.764, 20.371], [3.714, 2.215, 24.636], [0.219, 0.774, 23.106], [5.465, 4.607, 22.63], [0.219, 6.023, 23.113], [10.622, 3.522, 20.885], [5.474, 8.61, 24.217], [0.416, 10.313, 17.164], [6.348, 10.087, 14.727], [7.22, 0.772, 23.114], [3.757, 8.71, 21.061], [7.218, 2.212, 24.641], [5.092, 4.013, 19.468], [0.222, 9.906, 24.58], [1.97, 7.136, 22.824], [7.477, 4.513, 17.48], [9.029, 2.296, 20.447], [1.969, 1.886, 22.82], [1.874, 6.511, 19.135], [8.966, 3.359, 24.217], [2.038, 7.862, 20.628], [8.625, 8.608, 18.355], [1.946, 3.1, 14.209], [7.092, 10.358, 19.119], [5.442, 6.516, 18.953], [1.967, 3.358, 24.214], [7.225, 9.906, 24.59], [9.021, 0.75, 19.128], [1.22, 7.477, 16.554], [3.722, 7.466, 24.636], [3.743, 1.702, 21.096], [0.313, 2.543, 16.453], [5.561, 2.393, 20.572], [0.448, 10.357, 19.199], [5.446, 7.867, 20.574], [0.219, 2.211, 24.637], [3.72, 6.023, 23.111], [8.971, 7.137, 22.826], [1.893, 2.403, 20.675], [3.645, 5.422, 19.062], [8.969, 1.889, 22.824], [0.363, 5.035, 19.545], [2.283, 9.24, 19.032], [3.724, 9.908, 24.588], [0.223, 7.464, 24.641], [0.267, 1.031, 20.975], [8.928, 7.561, 20.572], [5.477, 9.857, 22.631], [5.47, 1.885, 22.827], [5.929, 8.118, 13.475], [8.973, 8.61, 24.214], [7.219, 6.022, 23.115], [5.404, 1.194, 18.984], [1.983, 1.209, 19.104], [3.719, 0.772, 23.11], [7.21, 4.654, 24.591], [1.976, 9.857, 22.627], [7.184, 0.33, 17.007], [5.466, 3.36, 24.216], [7.335, 8.852, 20.53], [6.57, 7.599, 16.419], [3.772, 10.427, 18.316], [8.961, 4.609, 22.633], [7.224, 7.462, 24.642], [1.967, 4.607, 22.63], [6.941, 5.125, 19.308], [0.212, 4.654, 24.587], [3.715, 4.657, 24.588], [0.237, 6.379, 21.076], [2.983, 1.108, 16.767], [3.713, 6.236, 20.927], [8.274, 2.619, 15.89], [9.014, 6.241, 16.517], [6.809, 1.837, 13.674], [7.12, 6.373, 21.009], [7.391, 3.512, 20.434], [9.907, 2.182, 13.716], [8.951, 6.017, 19.292], [1.279, 1.06, 16.197], [1.487, 5.879, 16.15], [4.33, 9.434, 16.582], [7.596, 7.735, 10.242], [8.42, 6.437, 11.328], [10.258, 4.703, 15.112], [8.398, 7.854, 16.713], [0.372, 3.555, 13.749], [0.436, 4.992, 17.438], [1.264, 0.473, 14.604], [9.194, 4.029, 16.874], [7.182, 1.064, 20.908], [9.743, 7.591, 12.042], [1.724, 6.121, 14.268], [5.538, 2.276, 16.099], [5.276, 8.443, 15.361], [6.888, 1.452, 15.587], [9.525, 3.403, 18.664], [2.254, 3.997, 19.516], [9.071, 5.265, 10.313], [3.024, 5.449, 16.917], [5.356, 9.221, 19.001]]}, "run_times": ["melt and quench of 2 cells with the learned potential PET-MAD, 64 runs (175 atoms): 2,414 to 6,155 s each on 4 vCPUs (AMD EPYC, Intel Xeon).", "r²SCAN relaxation, 128 runs (175 atoms): 132 to 1,248 s each on 16 vCPUs (AMD EPYC, Intel Xeon).", "HSE06 single point, 4 runs (175 atoms): 655 to 1,782 s each on 16 vCPUs (AMD EPYC, Intel Xeon)."]}